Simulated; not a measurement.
{"formula": "TiV5Cr6", "space_group": "Immm", "property": "Bader charges", "method": {"name": "r²SCAN, with Bader's analysis of the density", "program": "our DFT code", "known_error": "In our tests on over 100 crystals, our DFT code's and VASP's mean charges of an element differed by 0.01 e in the median, and by about 0.3 e at most, in perchlorates, where our DFT code's match a calculation with all the electrons."}, "notes": ["Sites are numbered by element in the order of the structure's list, and are given only where an element's atoms differ by 0.05 e or more.", "A Bader charge is not an oxidation state: in a salt it's usually smaller, and in an alloy it also counts how the atoms share the space.", "Our own script averages the atoms' charges, and gives any maximum of the density on a bond between two like atoms of a non-metal or metalloid to those atoms.", "Electrons between the atoms, as in an electride, count as an atom's unless the density has a maximum there.", "The remaining notes are on the crystal's structure and ground state.", "r²SCAN puts the magnetic metals Cr, Fe and Co too low in energy beside many of their compounds, so one that has been made can seem unstable, most of all where that element is among its competing phases.", "r²SCAN can give a metal moments that are too large, or that the real one lacks, and can choose the wrong order."], "structure": {"cell": {"a": 4.201, "b": 5.967, "c": 12.654}, "sites": [["Ti", "2a", 0, 0, 0], ["V", "2d", 0.5, 0, 0.5], ["V", "4i", 0, 0, 0.3331], ["V", "4j", 0.5, 0, 0.1647], ["Cr", "4h", 0, 0.2409, 0.5], ["Cr", "8l", 0, 0.2537, 0.1696]], "relaxed_in": "r²SCAN", "starting_structure": "a calculated one from the Alexandria database"}, "values": {"mean_charges_e": {"Ti": 1.04, "V": 0.4, "Cr": -0.5}, "charges_of_unlike_sites_e": {"V1": 0.37, "V2": 0.44, "V3": 0.36, "Cr1": -0.58, "Cr2": -0.47}, "mean_basin_volumes_Å3": {"Ti": 10.6, "V": 12.0, "Cr": 14.7}}, "ground_state": {"method": "r²SCAN", "program": "our DFT code", "energy_above_hull_meV_per_atom": 44, "magnetic_order": "ferrimagnetic"}, "run_times": {"this_property": ["Our DFT code, r²SCAN single point with Bader charges (12 atoms, 540 k-points, spin-polarised): 43 s on 16 vCPUs (AMD EPYC)."]}}